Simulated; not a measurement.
{"material": "an amorphous solid of 61.0% B₂O₃, 30.0% BaO, 9.0% Al₂O₃ by moles", "nominal_atomic_percent": {"Al": 4.39, "B": 29.76, "Ba": 7.32, "O": 58.54}, "how_its_cells_were_made": "The learned potential PET-MAD-S 1.6 cooled 6 melts of about 100 atoms (starting temperature 2700 to 3000 K) at 73 to 82 K/ps, with its pressure corrected to DFT's, to 45% of their starting temperature, and then to 300 K in a few ps. VASP, in r²SCAN+rVV10 without spin, then relaxed each glass's atoms and volume at 0 K. Springs kept the hot anions from pairing. So fast a quench leaves more disorder than a real glass has, and the composition may really crystallise or unmix.", "cell": "Number 1 of 6. One cell's values scatter about the glass's.", "atoms_in_the_cell": {"Al": 4, "B": 30, "Ba": 7, "O": 58}, "structure": {"method": "A learned potential's quench, last relaxed in r²SCAN+rVV10 by our DFT code.", "cubic_cell_side_angstrom": 10.874, "positions_angstrom": {"Al": [[9.47, 0.92, 4.47], [10.18, 5.32, 1.91], [7.0, 5.58, 6.73], [4.79, 3.51, 5.06]], "B": [[5.42, 3.01, 10.0], [6.01, 9.79, 7.36], [5.62, 0.16, 1.14], [5.61, 4.49, 1.07], [7.73, 7.67, 10.04], [0.94, 3.51, 0.62], [2.48, 5.39, 8.7], [9.6, 10.59, 9.46], [3.22, 8.39, 4.37], [7.33, 3.48, 6.18], [10.31, 7.95, 5.32], [0.38, 1.09, 1.26], [5.42, 2.52, 2.57], [6.8, 7.37, 4.64], [8.23, 8.85, 8.14], [9.89, 9.92, 1.8], [7.86, 9.9, 0.33], [8.16, 1.37, 6.75], [8.32, 9.32, 4.35], [3.36, 4.19, 10.76], [3.74, 9.3, 6.48], [6.45, 1.01, 8.56], [0.99, 1.91, 4.92], [7.63, 5.82, 0.9], [10.21, 3.4, 4.0], [3.25, 8.36, 8.79], [10.72, 7.87, 2.83], [4.42, 6.27, 4.57], [4.61, 6.42, 8.16], [3.02, 1.94, 6.42]], "Ba": [[0.09, 6.97, 9.8], [4.27, 7.59, 0.85], [1.39, 5.48, 5.72], [0.56, 10.27, 6.99], [8.2, 2.27, 0.97], [3.14, 0.28, 3.07], [2.86, 0.78, 9.89]], "O": [[6.95, 10.73, 1.1], [9.36, 9.52, 8.49], [5.99, 3.71, 2.27], [10.79, 0.25, 9.44], [10.48, 4.59, 3.45], [2.33, 2.01, 5.13], [5.83, 5.95, 7.91], [7.27, 8.49, 3.99], [0.1, 2.45, 1.01], [10.8, 7.38, 4.12], [9.29, 0.88, 6.25], [8.51, 10.84, 10.27], [8.11, 7.58, 8.7], [3.15, 8.54, 3.07], [0.25, 3.08, 5.05], [5.1, 9.34, 6.45], [7.13, 8.79, 10.51], [8.12, 4.22, 7.0], [6.31, 4.24, 5.62], [2.5, 1.15, 7.35], [5.62, 6.79, 4.16], [7.46, 6.84, 5.69], [0.32, 4.73, 0.6], [8.89, 9.28, 1.17], [4.0, 4.99, 4.57], [0.04, 7.65, 6.46], [9.27, 2.49, 3.66], [4.12, 2.72, 6.46], [4.19, 4.65, 0.97], [5.37, 1.49, 1.63], [1.56, 0.54, 1.2], [2.24, 3.3, 0.33], [10.74, 9.23, 2.64], [10.66, 7.0, 1.8], [8.38, 10.59, 3.88], [7.69, 1.17, 8.02], [4.57, 10.29, 0.81], [9.33, 8.92, 5.22], [4.91, 2.28, 3.81], [4.46, 7.63, 8.83], [10.08, 0.42, 1.66], [6.22, 3.78, 10.77], [1.22, 5.26, 8.3], [3.05, 9.47, 5.29], [2.39, 8.43, 9.79], [8.5, 5.02, 1.56], [3.01, 9.09, 7.61], [4.1, 3.25, 9.84], [3.46, 5.77, 7.75], [5.97, 1.84, 9.5], [6.28, 5.82, 1.09], [0.41, 0.76, 4.49], [8.18, 6.62, 10.79], [2.88, 5.36, 10.02], [3.46, 7.19, 5.03], [7.37, 2.15, 5.92], [7.28, 9.32, 7.3], [5.65, 10.81, 8.21]]}}, "density": {"method": "The volume that VASP's r²SCAN+rVV10 gave after the learned potential's quench.", "known_error": "It was 4% from the measured density (root mean square) in 45 oxide glasses and dense films.", "g_per_cm3": 3.0}, "thermal_conductivity": {"method": "Calculated by the harmonic theory of Allen and Feldman, in r²SCAN+rVV10 without spin, by our plane-wave PAW DFT code. That relaxed the cell's atoms again at its volume, to 0.003 eV/Å, and found its force constants by perturbation theory, at 500 eV and Γ. They were interpolated to 4×4×4 wavevectors, with the long-ranged forces of the Born charges. A mode's diffusivity sums its couplings to the others by the heat flux, and we gave that sum's delta function a Gaussian's standard deviation of 1.8 meV, which is four spacings of the lower half of the modes. The modes have Bose–Einstein statistics, and the structure is frozen at every temperature. Anharmonicity, the long free paths of sound waves, any electrons' heat and a film's interfaces are left out.", "known_error": "It usually reads low, and it failed its check on films. For about 55 bulk oxide glasses at room temperature, it gave a median 0.8 of the measured value, and 0.65 to 1.1 for eight in ten. About a quarter of those were measured as diffusivities, which we multiplied by our own heat capacities. For 19 oxide and nitride films the median was 0.8 too, but that range was 0.5 to 1.6, and it predicted the changes between one laboratory's films no better than assuming none. In–Zn and In–Ga–Zn oxides read 0.45 to 0.75, and no oxide of Hf or Zr could be checked. Other temperatures are nearly unchecked, and the cold values can be much lower still, as Si₃N₄'s was at 100 K.", "cautions": ["Some of these results are doubtful; see the notes after them."], "at_300_k_w_per_m_k": 0.515, "along_x_y_and_z_at_300_k_w_per_m_k": [0.511, 0.639, 0.396], "by_temperature_w_per_m_k": {"100 K": 0.293, "150 K": 0.366, "200 K": 0.424, "250 K": 0.473, "300 K": 0.515, "400 K": 0.582, "500 K": 0.631, "600 K": 0.667}, "notes_on_the_results": {"cautions": ["In this cell, some interpolated modes away from Γ are imaginary, and are left out."]}}, "dielectric_response": {"method": "Perturbation theory in r²SCAN+rVV10 by our DFT code, on a shifted 2×2×2 mesh, with the ions' part from the harmonic modes at Γ. One soft mode can dominate that part in a cell.", "known_error": "These weren't themselves checked against measurements. In 356 oxide cells both constants were a median 2% above those of a method in VASP, whose static constant erred by about 25% against measured oxides. That one was 1.6 to 1.8 times too high for five of nine films with much La or Zr, and only 0.4 to 0.6 of the four highest measured constants, those of Nb₂O₅, SrTa₂O₆, LaLuO₃ and a bismuth borate.", "electronic_dielectric_constant": 2.47, "static_dielectric_constant": 6.57, "mean_born_charges_e": {"Al": 2.73, "B": 2.19, "Ba": 2.62, "O": -1.64}}, "run_times": ["r²SCAN+rVV10 relaxation, perturbation theory with a field and Allen–Feldman sums in our DFT code (99 atoms): 371 s on 16 vCPUs (AMD EPYC)."]}